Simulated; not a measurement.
{"formula": "Ta2VRu3", "space_group": "Pmma", "property": "electric field gradients and quadrupole couplings", "method": {"name": "r²SCAN", "program": "dft", "known_error": "In our tests on 74 crystals, none a known magnet or with a U, 83 quadrupole couplings lay typically 10% from the measured ones, but small ones can be far off, and in four salts with nearly degenerate d orbitals Fe's Mössbauer splittings were mostly 1.6 to 3 times too large."}, "notes": ["The gradients are for atoms at rest. Vzz is the tensor's principal value of largest size. A coupling is the size of eQVzz/h, for the isotope's tabulated quadrupole moment Q (Stone, IAEA, INDC(NDS)-0833, 2021). A site's number counts its element's sites in the structure's order.", "Spin–orbit coupling is left out, which can move the gradients at and beside Ta. In our tests it moved some heavy elements' by next to nothing, and Bi's in Bi₂Se₃ by over half."], "caution": "Some of these results are doubtful; see the notes after them.", "values": {"sites": {"Ta": {"Vzz_1e21_V_per_m2": 4.56, "asymmetry": 0.55, "isotope": "181Ta", "quadrupole_coupling_size_MHz": 350, "highest_NQR_line_MHz": 72.5}, "V": {"Vzz_1e21_V_per_m2": 1.01, "asymmetry": 0.62, "Vzz_axis": "along c", "isotope": "51V", "quadrupole_coupling_size_MHz": 1.27, "highest_NQR_line_MHz": 0.261}, "Ru1": {"Vzz_1e21_V_per_m2": 2.51, "asymmetry": 0.14, "isotope": "101Ru", "quadrupole_coupling_size_MHz": 27.9, "highest_NQR_line_MHz": 8.35}, "Ru2": {"Vzz_1e21_V_per_m2": -6.32, "asymmetry": 0.29, "isotope": "101Ru", "quadrupole_coupling_size_MHz": 70.3, "highest_NQR_line_MHz": 20.7}}}, "structure": {"cell": {"a": 13.422, "b": 2.988, "c": 4.48}, "sites": [["Ta", "4i", 0.0798, 0, 0.2024], ["V", "2e", 0.25, 0, 0.694], ["Ru", "2f", 0.25, 0.5, 0.1817], ["Ru", "4j", 0.0977, 0.5, 0.6886]], "relaxed_in": "r²SCAN", "starting_structure": "a calculated one from the Open Quantum Materials Database"}, "ground_state": {"method": "r²SCAN", "program": "dft", "energy_above_hull_meV_per_atom": 63, "magnetic_order": "ferromagnetic", "kind_of_order_is_decided_in_this_method": false}, "notes_on_the_results": {"notes": ["The run for the nuclei lost most of the crystal's weak moments, so its values aren't those of the magnetic state.", "By Löwdin's projections, V's d orbitals hold 3.77 electrons, and dxy + dx²−y² − (dxz + dyz)/2 − dz² is +0.01, with z along the axis of Vzz. These counts move charge from anions to cations, so they compare only between sites with like neighbours, and to about 0.03 electron. A positive imbalance makes Vzz more positive, but uneven p orbitals, which aren't counted, often outweigh it.", "At Ta, Ru1 and Ru2, a coarser mesh of k-points may change the gradient by up to a quarter, or by 0.04 × 10²¹ V/m² where it is small.", "The remaining notes are on the crystal's structure and ground state.", "The magnetic order is undecided, since the lowest states are too close to rank with confidence. DFT often gives a metal weak moments that the real one lacks, so this one's may not be real."]}, "run_times": {"this_property": ["r²SCAN single point with electric field gradients, 2 runs (12 atoms, spin-polarised): 61 s (486 k-points) and 2.7 min (1,008 k-points) on 16 vCPUs (AMD EPYC).", "r²SCAN single point (12 atoms, 486 k-points, spin-polarised): 90 s on 16 vCPUs (AMD EPYC).", "Together these used 83 vCPU-minutes."]}}